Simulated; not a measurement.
{"material": "Fd-3m HfMo₂(110) on P-6m2 NbN(10-10)", "family": "joints between two conductors", "design": {"substrate": "NbN P-6m2", "film": "HfMo2", "fit": 1}, "method": "One abrupt interface between two stoichiometric slabs in vacuum, at 0 K, with the film strained to the substrate. Indices are on the axes of each space group's standard setting. Each crystal was relaxed beforehand in r²SCAN+rVV10 in VASP. The learned potential PET-MAD ranked its faces and endings, and with D3 chose the arrangement, and but for magnetic metals and some other magnets set the film's thinning and inner displacements and each slab's far face, which DFT holds as they are. r²SCAN+rVV10 in our DFT code (PAW, 480 eV, dipole correction) relaxed up to 6 Å on each side of the interface, and the same atoms of each slab alone, for up to three pairs of endings. The values are those of the pair with the highest work of separation less the cost of its two cuts, which is the potential's less what the bare slabs gain in DFT.", "check_against_measurements": {"summary": "The works were compared with published values for 30 pairs. The 6 pairs of solid elements, whose values rest on estimated surface energies, were 0.27 J/m² off (root mean square), but the 24 of a metal on a carbide, nitride or boride, mostly measured as liquid drops and then raised by 28% (the median by which the solid metals' calculated surface energies exceed their liquids' measured surface tensions), were 1.3 J/m² too high on average, and their differences hardly beat predicting none (1.15 against 1.26 J/m²). The work functions of 41 faces, nearly all of elements, were 0.31 eV off, and 0.11 eV too low on average. Works between other compounds, and the distance, are unchecked. About a fifth of the library was added after this comparison: most of its magnets, ordered alloys and semimetals, every crystal of over 24 atoms, and those with Pr, Nd or a noble gas.", "properties": {"work of separation": {"bar": "missed, with an error in a change of 1.18 J/m², against a bar of 0.45 and 1.44 for predicting no change", "least_change_taken_as_resolved": "1.45 J/m²"}, "contact potential": {"bar": "missed, with an error in a change of 0.41 eV, against a bar of 0.30 and 0.82 for predicting no change", "least_change_taken_as_resolved": "0.45 eV"}}}, "warnings": ["Nothing tests whether the two crystals would react, or whether this interface could be grown. Other faces, endings or oxygen contents can give very different values."], "substrate": {"formula": "NbN", "space_group": "P-6m2", "lattice_lengths_A": [2.948, 2.948, 2.873], "face": "(10-10)", "cells_in_the_ending": 1, "outer_planes_before_relaxing": "N, Nb at 0.9 Å, N at 2.6 Å", "bare_work_function_eV": 5.6}, "film": {"formula": "HfMo2", "space_group": "Fd-3m", "lattice_lengths_A": [7.535, 7.535, 7.535], "face": "(110)", "cells_in_the_ending": 1, "outer_planes_before_relaxing": "Hf₂Mo₂, Mo₂ at 1.3 Å, Hf₂Mo₂ at 2.7 Å", "note": "The lattice lengths are the unstrained crystal's, and the bare levels the strained film's.", "bare_work_function_eV": 4.2}, "fit": "2 cells of HfMo₂(110) on 9 of NbN(10-10), with [1-12] along [1-210], in 76.2 Å² and 150 atoms; the film is strained by −0.9% and −4.2% in the plane and +2.5% along its normal", "values": {"work_of_separation_J_per_m2": 4.04, "shortest_distance_across_A": 1.99, "contact_potential_eV": -1.4}, "standard_errors": {}, "definitions": {"work_of_separation_J_per_m2": "The energy to part the interface into two relaxed slabs, with the film still strained.", "shortest_distance_across_A": "The shortest distance between an atom of the substrate and one of the film.", "contact_potential_eV": "The film's work function less the substrate's, on the bare faces that join."}, "search": ["the learned potential PET-MAD, with D3's dispersion, relaxed 30 placings of 3 pairs of endings, and has a work of separation of 4.18 J/m² for this one", "NbN ends, before relaxing and in one cell of its face, in N, Nb at 0.9 Å, N at 2.6 Å", "HfMo₂ ends, before relaxing and in one cell of its face, in Hf₂Mo₂, Mo₂ at 1.3 Å, Hf₂Mo₂ at 2.7 Å"], "other_endings": ["in the same DFT with HfMo₂ ending in Mo, Hf₂Mo₂ at 1.3 Å, Mo₂ at 2.7 Å, which ranks 0.79 J/m² behind: contact potential −1.56 eV and work of separation 3.28 J/m² (its joined cell's furthest atom, of Mo, moved 0.63 Å)", "in the same DFT with HfMo₂ ending in Mo₂, Hf₂Mo₂ at 1.3 Å, Mo₂ at 2.7 Å, which ranks 1.22 J/m² behind: contact potential −1.91 eV and work of separation 2.82 J/m² (its joined cell's furthest atom, of Hf, moved 0.65 Å)"], "bonding": "shortest distance across 1.99 Å (Mo–N, the film's atom first); contacts within 1.17 times their covalent radii and 0.7 Å of both atoms' shortest: Mo–N 9.2 per nm² at 1.99–2.44 Å, Hf–N 5.2 per nm² at 2.08–2.10 Å, Mo–Nb 5.2 per nm² at 2.82–2.99 Å", "structure": {"cell_A": [[0.0, 8.844, 0.0], [-8.618, -2.948, 0.0], [0.0, 0.0, 38.4]], "symbols": "Nb N Nb N Nb N Nb N Nb N Nb N Nb N Nb N Nb N Nb N Nb N Nb N Nb N Nb N Nb N Nb N Nb N Nb N Nb N Nb N Nb N Nb N Nb N Nb N Nb N Nb N Nb N Nb N Nb N Nb N Nb N Nb N Nb N Nb N Nb N Nb N Nb N Nb N Nb N Nb N Nb N Nb N Nb N Nb N Nb N Mo Mo Hf Hf Mo Mo Mo Mo Hf Hf Mo Mo Mo Mo Hf Hf Mo Mo Mo Mo Hf Hf Mo Mo Mo Mo Hf Hf Mo Mo Mo Mo Hf Hf Mo Mo Mo Mo Hf Hf Mo Mo Mo Mo Hf Hf Mo Mo Mo Mo Hf Hf Mo Mo Mo Mo Hf Hf Mo Mo", "substrate_atoms": 90, "positions_from_the_learned_potential_A": [[-5.75, 2.95, 6.78], [-4.31, 1.47, 7.62], [-5.75, 1.47, 9.31], [-4.31, -0.0, 10.17], [-5.75, 2.95, 11.87], [-4.31, 1.47, 12.72], [-5.75, 1.47, 14.44], [-4.31, 0.0, 15.29], [-5.76, -0.02, 17.04], [-4.35, 1.46, 17.67], [-5.75, 5.89, 6.78], [-4.31, 4.42, 7.62], [-5.75, 4.42, 9.31], [-4.31, 2.95, 10.17], [-5.75, 5.9, 11.87], [-4.31, 4.42, 12.72], [-5.74, 4.42, 14.42], [-4.33, 2.95, 15.26], [-5.77, 2.97, 17.01], [-4.31, 4.42, 17.59], [-5.75, -0.0, 6.78], [-4.31, 7.37, 7.62], [-5.75, -1.48, 9.31], [-4.31, 5.9, 10.17], [-5.75, -0.0, 11.87], [-4.31, -1.47, 12.72], [-5.74, -1.47, 14.43], [-4.29, 5.9, 15.25], [-5.74, 5.9, 16.96], [-4.26, 7.38, 17.67], [-2.87, 2.95, 6.78], [-1.44, 1.47, 7.62], [-2.87, 1.47, 9.31], [-1.44, -0.0, 10.17], [-2.87, 2.95, 11.87], [-1.44, 1.47, 12.72], [-2.88, 1.47, 14.43], [-1.45, 0.01, 15.28], [-2.86, 0.02, 17.03], [-1.41, 1.56, 17.81], [-2.87, 5.89, 6.78], [-1.44, 4.42, 7.62], [-2.87, 4.42, 9.31], [-1.44, 2.95, 10.17], [-2.87, 5.9, 11.87], [-1.44, 4.42, 12.72], [-2.87, 4.42, 14.42], [-1.44, 2.94, 15.26], [-2.88, 2.95, 16.96], [-1.42, 4.34, 17.75], [-2.87, -0.0, 6.78], [-1.44, 7.37, 7.62], [-2.87, 7.37, 9.31], [-1.44, 5.9, 10.17], [-2.87, -0.0, 11.87], [-1.44, 7.37, 12.72], [-2.87, 7.37, 14.44], [-1.44, 5.89, 15.27], [-2.85, 5.88, 17.01], [-1.42, 7.37, 17.74], [-0.0, 2.95, 6.78], [-7.18, -1.48, 7.62], [-0.0, 1.47, 9.31], [-7.18, 5.9, 10.17], [0.0, 2.95, 11.87], [-7.18, -1.47, 12.72], [-8.62, -1.47, 14.42], [-7.18, 5.9, 15.26], [-8.62, -2.94, 16.99], [-7.2, -1.55, 17.81], [-0.0, 5.89, 6.78], [-7.18, 1.47, 7.62], [-0.0, 4.42, 9.31], [-7.18, -0.0, 10.17], [0.0, 5.9, 11.87], [-7.18, 1.47, 12.72], [-8.61, 1.48, 14.43], [-7.17, -0.01, 15.28], [-8.62, -0.0, 16.99], [-7.2, 1.48, 17.73], [-0.0, 8.84, 6.78], [-7.18, 4.42, 7.62], [-0.0, 7.37, 9.31], [-7.18, 2.95, 10.17], [0.0, 8.84, 11.87], [-7.18, 4.42, 12.72], [-8.62, 4.42, 14.43], [-7.18, 2.95, 15.28], [-8.62, 2.95, 16.98], [-7.2, 4.5, 17.77], [-6.4, -0.67, 31.62], [-6.45, 3.63, 31.62], [-4.81, 1.47, 30.41], [-8.05, 1.49, 30.4], [-8.59, -1.47, 30.47], [-6.43, 5.9, 30.47], [-6.43, 3.67, 29.07], [-6.43, -0.71, 29.07], [-0.5, 2.96, 27.74], [-8.05, 5.9, 27.74], [-4.27, 0.0, 27.72], [-6.43, 1.48, 27.72], [-6.43, -0.73, 26.38], [-6.43, 3.69, 26.38], [-4.82, 1.48, 25.02], [-8.05, 1.48, 25.02], [-8.59, -1.47, 25.02], [-6.43, 5.9, 25.01], [-6.44, 3.68, 23.68], [-6.44, -0.73, 23.66], [-0.51, 2.95, 22.28], [-8.05, 5.91, 22.27], [-4.28, 0.0, 22.31], [-6.41, 1.49, 22.3], [-6.42, -0.69, 20.92], [-6.41, 3.67, 20.95], [-4.65, 1.57, 19.74], [-7.98, 1.5, 19.69], [-8.61, -1.47, 19.56], [-6.61, 5.79, 19.59], [-2.09, 5.22, 31.62], [-2.14, 0.68, 31.62], [-0.5, 7.37, 30.41], [-3.74, 7.39, 30.4], [-4.28, 4.43, 30.47], [-2.12, 2.95, 30.47], [-2.13, 0.72, 29.07], [-2.12, 5.19, 29.07], [-4.81, 5.91, 27.74], [-3.74, 2.95, 27.74], [-8.58, 2.95, 27.72], [-2.12, 7.38, 27.72], [-2.12, 5.16, 26.38], [-2.12, 0.74, 26.38], [-0.51, 7.38, 25.02], [-3.74, 7.37, 25.02], [-4.28, 4.43, 25.02], [-2.12, 2.95, 25.01], [-2.12, 0.74, 23.67], [-2.12, 5.18, 23.69], [-4.87, 5.89, 22.33], [-3.68, 2.97, 22.33], [-8.58, 2.95, 22.31], [-2.14, 7.36, 22.3], [-2.15, 5.19, 20.96], [-2.14, 0.71, 20.93], [-0.58, 7.36, 19.68], [-3.91, 7.3, 19.74], [-4.29, 4.44, 19.58], [-1.97, 3.09, 19.58]], "relaxed_positions_A": [[-5.75, 2.95, 6.78], [-4.31, 1.47, 7.62], [-5.75, 1.47, 9.31], [-4.31, -0.0, 10.17], [-5.75, 2.95, 11.87], [-4.31, 1.47, 12.72], [-5.75, 1.47, 14.44], [-4.31, 0.0, 15.3], [-5.76, -0.02, 17.03], [-4.36, 1.46, 17.68], [-5.75, 5.89, 6.78], [-4.31, 4.42, 7.62], [-5.75, 4.42, 9.31], [-4.31, 2.95, 10.17], [-5.75, 5.9, 11.87], [-4.31, 4.42, 12.72], [-5.74, 4.42, 14.42], [-4.33, 2.94, 15.26], [-5.77, 2.96, 17.0], [-4.31, 4.42, 17.61], [-5.75, -0.0, 6.78], [-4.31, 7.37, 7.62], [-5.75, -1.48, 9.31], [-4.31, 5.9, 10.17], [-5.75, 0.0, 11.87], [-4.31, -1.47, 12.72], [-5.74, -1.47, 14.43], [-4.29, 5.9, 15.26], [-5.74, 5.89, 16.96], [-4.26, 7.39, 17.68], [-2.87, 2.95, 6.78], [-1.44, 1.47, 7.62], [-2.87, 1.47, 9.31], [-1.44, -0.0, 10.17], [-2.87, 2.95, 11.87], [-1.44, 1.47, 12.72], [-2.88, 1.47, 14.43], [-1.44, 0.01, 15.28], [-2.86, 0.02, 17.03], [-1.39, 1.55, 17.75], [-2.87, 5.89, 6.78], [-1.44, 4.42, 7.62], [-2.87, 4.42, 9.31], [-1.44, 2.95, 10.17], [-2.87, 5.9, 11.87], [-1.44, 4.42, 12.72], [-2.87, 4.42, 14.42], [-1.44, 2.95, 15.26], [-2.88, 2.95, 16.96], [-1.42, 4.35, 17.72], [-2.87, -0.0, 6.78], [-1.44, 7.37, 7.62], [-2.87, 7.37, 9.31], [-1.44, 5.9, 10.17], [-2.87, 0.0, 11.87], [-1.44, 7.37, 12.72], [-2.87, 7.37, 14.44], [-1.44, 5.89, 15.28], [-2.85, 5.89, 17.0], [-1.41, 7.37, 17.71], [-0.0, 2.95, 6.78], [-7.18, -1.48, 7.62], [-0.0, 1.47, 9.31], [-7.18, 5.9, 10.17], [0.0, 2.95, 11.87], [-7.18, -1.47, 12.72], [-8.62, -1.47, 14.42], [-7.18, 5.9, 15.26], [-8.61, -2.94, 16.96], [-7.22, -1.55, 17.75], [-0.0, 5.89, 6.78], [-7.18, 1.47, 7.62], [-0.0, 4.42, 9.31], [-7.18, -0.0, 10.17], [0.0, 5.9, 11.87], [-7.18, 1.47, 12.72], [-8.62, 1.47, 14.42], [-7.17, -0.01, 15.28], [-8.62, -0.0, 16.96], [-7.2, 1.48, 17.71], [-0.0, 8.84, 6.78], [-7.18, 4.42, 7.62], [-0.0, 7.37, 9.31], [-7.18, 2.95, 10.17], [0.0, 8.84, 11.87], [-7.18, 4.42, 12.72], [-8.62, 4.42, 14.42], [-7.18, 2.95, 15.28], [-8.62, 2.95, 16.97], [-7.19, 4.49, 17.73], [-6.42, -0.67, 31.7], [-6.47, 3.63, 31.7], [-4.83, 1.47, 30.49], [-8.06, 1.49, 30.49], [-8.6, -1.47, 30.56], [-6.45, 5.9, 30.55], [-6.45, 3.67, 29.16], [-6.44, -0.71, 29.16], [-0.52, 2.96, 27.82], [-8.07, 5.9, 27.82], [-4.29, 0.0, 27.8], [-6.45, 1.48, 27.8], [-6.45, -0.73, 26.47], [-6.45, 3.69, 26.47], [-4.83, 1.48, 25.1], [-8.07, 1.48, 25.1], [-8.6, -1.47, 25.1], [-6.45, 5.9, 25.1], [-6.46, 3.68, 23.73], [-6.45, -0.73, 23.73], [-0.5, 2.95, 22.33], [-8.1, 5.9, 22.33], [-4.29, 0.0, 22.39], [-6.41, 1.5, 22.36], [-6.46, -0.7, 20.97], [-6.43, 3.7, 20.98], [-4.6, 1.56, 19.74], [-7.92, 1.51, 19.68], [-8.61, -1.47, 19.57], [-6.72, 5.8, 19.61], [-2.11, 5.22, 31.7], [-2.16, 0.68, 31.7], [-0.52, 7.37, 30.49], [-3.75, 7.39, 30.49], [-4.29, 4.42, 30.56], [-2.14, 2.95, 30.55], [-2.14, 0.72, 29.16], [-2.13, 5.18, 29.16], [-4.83, 5.91, 27.82], [-3.76, 2.95, 27.82], [-8.6, 2.95, 27.8], [-2.14, 7.37, 27.8], [-2.14, 5.16, 26.47], [-2.14, 0.74, 26.47], [-0.52, 7.38, 25.1], [-3.76, 7.37, 25.1], [-4.29, 4.42, 25.1], [-2.14, 2.95, 25.1], [-2.14, 0.74, 23.73], [-2.13, 5.17, 23.73], [-4.9, 5.89, 22.38], [-3.69, 2.97, 22.38], [-8.6, 2.95, 22.34], [-2.18, 7.35, 22.36], [-2.17, 5.15, 20.98], [-2.13, 0.7, 20.97], [-0.67, 7.34, 19.68], [-3.99, 7.29, 19.74], [-4.3, 4.43, 19.6], [-1.89, 3.06, 19.6]], "largest_force_eV_per_A": 0.028}, "run_times": ["structure search with the learned potential PET-MAD and D3 (150 atoms): 272 s on 16 vCPUs (AMD EPYC).", "r²SCAN+rVV10 relaxation of a slab in our DFT code, 7 runs (60 to 150 atoms): 63 to 1,280 s each on 16 vCPUs (AMD EPYC, Intel Xeon).", "r²SCAN+rVV10 single point of a slab in our DFT code, 7 runs (60 to 150 atoms): 26 to 633 s each on 16 vCPUs (AMD EPYC, Intel Xeon)."]}